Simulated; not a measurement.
{"formula": "Ba2BiIrO6", "space_group": "Fm-3m", "property": "dielectric response", "method": {"name": "PBEsol+U (U = 2.5 eV on Ir) perturbation theory, at 0 K", "program": "dft", "known_error": "In our tests of PBEsol on magnetic insulators, nearly all with a U, the electronic permittivity was typically 17% above the measured one (17 crystals, whose mean errors ran from 5 to 40%), and the static one typically 15% off, mostly too high, and at worst by about 43% (19, many measured at room temperature), but no tested crystal had a moment on a 4d or 5d metal."}, "notes": ["Those differ slightly, which adds to the error of any difference between the runs, and can by itself fail a check.", "HSE06, or a U, can also open a gap in a crystal that is really a metal, and an insulator's response then doesn't apply to it.", "The remaining notes are on the crystal's structure and ground state.", "Without a U, r²SCAN can turn an insulating oxide or halide with moments into a metal.", "The magnetic orders were compared without spin–orbit coupling, which is strong on Ir, and can change which is lowest.", "r²SCAN can give a metal moments that are too large, or that the real one lacks, and can choose the wrong order."], "caution": "The crystal's structure or ground state is in some doubt; see the notes after the results.", "values": {"static_permittivity": null, "electronic_permittivity": null, "ionic_permittivity": null, "refractive_index": null, "principal_refractive_indices": null, "birefringence": null, "reflectance_below_the_gap": null, "electronic_polarisability_Å3_per_formula_unit": null, "static_permittivity_tensor": null, "electronic_permittivity_tensor": null, "born_charges_e": null, "infrared_active_frequencies_cm-1": null, "permittivity_that_each_adds": null, "other_optical_frequencies_cm-1": null, "highest_polar_longitudinal_frequency_cm-1": null}, "structure": {"cell": {"a": 8.498}, "sites": [["Ba", "8c", 0.25, 0.25, 0.25], ["Bi", "4a", 0, 0, 0], ["Ir", "4b", 0.5, 0.5, 0.5], ["O", "24e", 0.2683, 0, 0]], "relaxed_in": "r²SCAN", "starting_structure": "a calculated one from the Materials Project"}, "ground_state": {"method": "r²SCAN", "program": "dft", "energy_above_hull_meV_per_atom": 26, "magnetic_order": "ferromagnetic"}, "notes_on_the_results": {"notes": ["No permittivity is given. In r²SCAN the gap is under 0.3 eV, so the crystal was relaxed again in PBEsol+U, with a U of 2.5 eV on Ir. These results are for that crystal, and the structure that is given is the one from which it began. The new cell is 1.9% smaller, with the space group C2/m. Any axes, sites and symmetries in these results are that group's. In PBEsol+U the crystal has no gap, so it screens a steady field completely.", "The crystal has no gap in r²SCAN, and a separate run found one of 1.13 eV in HSE06. That gap is from a start with the d or f orbitals filled another way, which ends 30 meV per atom below the usual start, with no atom moved. Spin–orbit coupling, which is left out, may narrow or close this gap. In our tests on 266 insulators with bismuth, it took 0.45 eV off the gap in the median, and up to 1.7. A run from such a start needn't keep the magnetic order.", "The remaining notes are on the crystal's structure and ground state.", "Another structure of this formula, one from the Materials Project in space group P-1, lies 5 meV per atom below the crystal.", "The Ir ions lie on a symmetry axis and, by a rough count from the net moment, may have their d level partly filled. Uniform strains that split it led to no clearly lower state, but no run started from a Jahn–Teller distortion that alternates from ion to ion. So r²SCAN could have missed a gap that needs such a distortion, or an order of the orbitals or charges."]}, "run_times": {"this_property": ["PBEsol+U single point, 4 runs (10 atoms, 4×4×4 k-mesh, spin-polarised): 5 to 44 s each on 4 vCPUs (AMD EPYC), summing to 69 s.", "PBEsol+U search for the lowest filling of the orbitals, 3 runs (10 atoms, 16 k-points, spin-polarised, light settings): 5 to 43 s each on 4 vCPUs (AMD EPYC), summing to 74 s.", "PBEsol+U single point, 11 runs (10 atoms, spin-polarised): from 7 s (45 k-points, light settings) to 12 s (4×4×4 k-mesh) on 4 vCPUs (AMD EPYC), summing to 1.8 min.", "PBEsol+U single point (10 atoms, 576 k-points, spin-polarised): 19 s on 16 vCPUs (AMD EPYC).", "PBEsol+U relaxation, 3 runs (10 atoms, 5×5×5 k-mesh, spin-polarised): from 16 s (5 steps) to 48 s (10 steps) on 4 vCPUs (AMD EPYC), summing to 83 s.", "PBEsol+U relaxation (10 atoms, 280 k-points, spin-polarised, 5 steps): 23 s on 16 vCPUs (AMD EPYC).", "PBEsol+U single point with band energies, 5 runs (10 atoms, 576 k-points, spin-polarised): from 14 s (bands at 11 k-points) to 34 s (bands at 400 k-points) on 16 vCPUs (AMD EPYC), summing to 98 s.", "Together these used 59 vCPU-minutes."]}}